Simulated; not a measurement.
{"formula": "La2ScCrS6", "space_group": "P2_1/c", "property": "infrared spectrum", "method": {"name": "r²SCAN, from the harmonic vibrations at Γ and the Born charges, with those charges from Berry phases, and with the electronic permittivity in PBEsol+U (U = 2.8 eV on Cr)", "program": "dft", "known_error": "In our tests of r²SCAN on 200 measured infrared and Raman lines of 41 crystals, half of the frequencies were within 1.6% and nine in ten within 7%, soft ones worst, but no intensity was compared with a measurement; none of those tests was on a magnet."}, "notes": ["By symmetry, the optical modes are 12Ag + 12Bg, seen in Raman spectra alone; and 17Au + 16Bu, seen in infrared spectra alone.", "Only a few kinds of bond are examined in naming a mode's motion, so it may also stretch others.", "The lines are at their harmonic, transverse frequencies. Stability away from Γ wasn't calculated. Intensities are areas, averaged over directions and for a mole of the formula as it's written. A relative one has the largest as 100, and is null where symmetry forbids the line. Brackets give the direction of the field that is absorbed. Only the main shares of the kinetic energy are given.", "The remaining notes are on the crystal's structure and ground state.", "r²SCAN can choose the wrong magnetic order, or give one to a crystal that really has none."], "caution": "Some of these results are doubtful; see the notes after them.", "structure": {"cell": {"a": 6.489, "b": 7.056, "c": 11.411, "beta": 124.03}, "sites": [["La", "4e", 0.2829, 0.0917, 0.7513], ["Sc", "2a", 0, 0, 0], ["Cr", "2d", 0.5, 0, 0.5], ["S", "4e", 0.1537, 0.021, 0.2576], ["S", "4e", 0.2425, 0.6856, 0.0504], ["S", "4e", 0.3735, 0.199, 0.0516]], "relaxed_in": "r²SCAN", "starting_structure": "a calculated one from the Alexandria database"}, "values": {"infrared_active_lines": 33, "strongest_line_cm-1": 231, "its_intensity_km_per_mol": 1223, "total_intensity_km_per_mol": 6986, "highest_polar_longitudinal_frequency_cm-1": 376, "lines": [{"frequency_cm-1": 66, "symmetry": "Au (∥ b)", "relative_intensity": 0, "raman_active": false, "kinetic_energy": "La 67%, S 22%"}, {"frequency_cm-1": 76, "symmetry": "Bg", "relative_intensity": null, "raman_active": true, "kinetic_energy": "La 92%"}, {"frequency_cm-1": 80, "symmetry": "Ag", "relative_intensity": null, "raman_active": true, "kinetic_energy": "La 90%"}, {"frequency_cm-1": 84, "symmetry": "Au (∥ b)", "relative_intensity": 0, "raman_active": false, "kinetic_energy": "La 83%"}, {"frequency_cm-1": 90, "symmetry": "Bu (⊥ b)", "relative_intensity": 2, "raman_active": false, "kinetic_energy": "La 69%, S 21%"}, {"frequency_cm-1": 92, "symmetry": "Ag", "relative_intensity": null, "raman_active": true, "kinetic_energy": "La 97%"}, {"frequency_cm-1": 97, "symmetry": "Ag", "relative_intensity": null, "raman_active": true, "kinetic_energy": "La 89%"}, {"frequency_cm-1": 108, "symmetry": "Bg", "relative_intensity": null, "raman_active": true, "kinetic_energy": "La 78%, S 22%"}, {"frequency_cm-1": 114, "symmetry": "Au (∥ b)", "relative_intensity": 0, "raman_active": false, "kinetic_energy": "S 33%, La 27%, Sc 20%"}, {"frequency_cm-1": 114, "symmetry": "Bu (⊥ b)", "relative_intensity": 19, "raman_active": false, "kinetic_energy": "La 48%, S 24%"}, {"frequency_cm-1": 117, "symmetry": "Bg", "relative_intensity": null, "raman_active": true, "kinetic_energy": "La 87%"}, {"frequency_cm-1": 120, "symmetry": "Bu (⊥ b)", "relative_intensity": 4, "raman_active": false, "kinetic_energy": "Cr 29%, Sc 28%, S 25%"}, {"frequency_cm-1": 122, "symmetry": "Bu (⊥ b)", "relative_intensity": 20, "raman_active": false, "kinetic_energy": "S 43%, La 30%"}, {"frequency_cm-1": 134, "symmetry": "Au (∥ b)", "relative_intensity": 3, "raman_active": false, "kinetic_energy": "La 33%, Cr 25%, Sc 21%"}, {"frequency_cm-1": 152, "symmetry": "Au (∥ b)", "relative_intensity": 1, "raman_active": false, "kinetic_energy": "Cr 37%, S 32%, Sc 24%"}, {"frequency_cm-1": 159, "symmetry": "Ag", "relative_intensity": null, "raman_active": true, "kinetic_energy": "S 92%"}, {"frequency_cm-1": 163, "symmetry": "Au (∥ b)", "relative_intensity": 4, "raman_active": false, "kinetic_energy": "S 78%"}, {"frequency_cm-1": 165, "symmetry": "Bg", "relative_intensity": null, "raman_active": true, "kinetic_energy": "S 91%"}, {"frequency_cm-1": 169, "symmetry": "Au (∥ b)", "relative_intensity": 12, "raman_active": false, "kinetic_energy": "S 79%"}, {"frequency_cm-1": 172, "symmetry": "Bg", "relative_intensity": null, "raman_active": true, "kinetic_energy": "S 93%"}, {"frequency_cm-1": 174, "symmetry": "Bu (⊥ b)", "relative_intensity": 7, "raman_active": false, "kinetic_energy": "S 96%"}, {"frequency_cm-1": 175, "symmetry": "Ag", "relative_intensity": null, "raman_active": true, "kinetic_energy": "S 98%"}, {"frequency_cm-1": 188, "symmetry": "Ag", "relative_intensity": null, "raman_active": true, "kinetic_energy": "S 99%"}, {"frequency_cm-1": 188, "symmetry": "Bu (⊥ b)", "relative_intensity": 44, "raman_active": false, "kinetic_energy": "S 61%, Sc 23%"}, {"frequency_cm-1": 189, "symmetry": "Au (∥ b)", "relative_intensity": 11, "raman_active": false, "kinetic_energy": "S 81%"}, {"frequency_cm-1": 195, "symmetry": "Bg", "relative_intensity": null, "raman_active": true, "kinetic_energy": "S 92%"}, {"frequency_cm-1": 198, "symmetry": "Bu (⊥ b)", "relative_intensity": 24, "raman_active": false, "kinetic_energy": "S 61%, Cr 21%, Sc 17%"}, {"frequency_cm-1": 206, "symmetry": "Bu (⊥ b)", "relative_intensity": 28, "raman_active": false, "kinetic_energy": "S 38%, Sc 34%, Cr 15%"}, {"frequency_cm-1": 211, "symmetry": "Au (∥ b)", "relative_intensity": 26, "raman_active": false, "kinetic_energy": "S 54%, Sc 37%"}, {"frequency_cm-1": 214, "symmetry": "Au (∥ b)", "relative_intensity": 0, "raman_active": false, "kinetic_energy": "S 53%, Sc 25%"}, {"frequency_cm-1": 215, "symmetry": "Bg", "relative_intensity": null, "raman_active": true, "kinetic_energy": "S 90%"}, {"frequency_cm-1": 221, "symmetry": "Bu (⊥ b)", "relative_intensity": 32, "raman_active": false, "kinetic_energy": "S 45%, Sc 30%, Cr 17%"}, {"frequency_cm-1": 225, "symmetry": "Ag", "relative_intensity": null, "raman_active": true, "kinetic_energy": "S 93%"}, {"frequency_cm-1": 231, "symmetry": "Au (∥ b)", "relative_intensity": 100, "raman_active": false, "kinetic_energy": "S 60%, Cr 27%"}, {"frequency_cm-1": 245, "symmetry": "Bu (⊥ b)", "relative_intensity": 19, "raman_active": false, "kinetic_energy": "S 43%, Cr 35%, Sc 21%", "motion": "stretches Cr–S"}, {"frequency_cm-1": 248, "symmetry": "Au (∥ b)", "relative_intensity": 0, "raman_active": false, "kinetic_energy": "Cr 35%, Sc 32%, S 30%"}, {"frequency_cm-1": 248, "symmetry": "Ag", "relative_intensity": null, "raman_active": true, "kinetic_energy": "S 96%"}, {"frequency_cm-1": 253, "symmetry": "Ag", "relative_intensity": null, "raman_active": true, "kinetic_energy": "S 97%"}, {"frequency_cm-1": 255, "symmetry": "Bu (⊥ b)", "relative_intensity": 16, "raman_active": false, "kinetic_energy": "S 60%, Cr 26%"}, {"frequency_cm-1": 261, "symmetry": "Bg", "relative_intensity": null, "raman_active": true, "kinetic_energy": "S 95%"}, {"frequency_cm-1": 268, "symmetry": "Bu (⊥ b)", "relative_intensity": 5, "raman_active": false, "kinetic_energy": "S 56%, Sc 21%, Cr 21%"}, {"frequency_cm-1": 270, "symmetry": "Au (∥ b)", "relative_intensity": 7, "raman_active": false, "kinetic_energy": "S 48%, Sc 26%, Cr 24%", "motion": "stretches Sc–S"}, {"frequency_cm-1": 275, "symmetry": "Bg", "relative_intensity": null, "raman_active": true, "kinetic_energy": "S 100%"}, {"frequency_cm-1": 280, "symmetry": "Bg", "relative_intensity": null, "raman_active": true, "kinetic_energy": "S 98%"}, {"frequency_cm-1": 281, "symmetry": "Bu (⊥ b)", "relative_intensity": 6, "raman_active": false, "kinetic_energy": "S 62%, Cr 23%", "motion": "stretches Cr–S and Sc–S"}, {"frequency_cm-1": 282, "symmetry": "Ag", "relative_intensity": null, "raman_active": true, "kinetic_energy": "S 100%"}, {"frequency_cm-1": 285, "symmetry": "Bu (⊥ b)", "relative_intensity": 8, "raman_active": false, "kinetic_energy": "S 44%, Sc 28%, Cr 24%", "motion": "stretches Sc–S and Cr–S"}, {"frequency_cm-1": 286, "symmetry": "Ag", "relative_intensity": null, "raman_active": true, "kinetic_energy": "S 100%", "motion": "stretches Cr–S and Sc–S"}, {"frequency_cm-1": 289, "symmetry": "Au (∥ b)", "relative_intensity": 43, "raman_active": false, "kinetic_energy": "S 87%", "motion": "stretches Sc–S and Cr–S"}, {"frequency_cm-1": 292, "symmetry": "Au (∥ b)", "relative_intensity": 4, "raman_active": false, "kinetic_energy": "S 68%, Cr 26%", "motion": "stretches Cr–S"}, {"frequency_cm-1": 299, "symmetry": "Bu (⊥ b)", "relative_intensity": 41, "raman_active": false, "kinetic_energy": "S 79%", "motion": "stretches Cr–S and Sc–S"}, {"frequency_cm-1": 304, "symmetry": "Au (∥ b)", "relative_intensity": 0, "raman_active": false, "kinetic_energy": "S 42%, Sc 31%, Cr 25%"}, {"frequency_cm-1": 321, "symmetry": "Au (∥ b)", "relative_intensity": 0, "raman_active": false, "kinetic_energy": "S 69%, Cr 18%", "motion": "stretches Cr–S and Sc–S"}, {"frequency_cm-1": 324, "symmetry": "Bu (⊥ b)", "relative_intensity": 83, "raman_active": false, "kinetic_energy": "S 73%", "motion": "stretches Cr–S and Sc–S"}, {"frequency_cm-1": 335, "symmetry": "Bg", "relative_intensity": null, "raman_active": true, "kinetic_energy": "S 100%", "motion": "stretches Cr–S and Sc–S"}, {"frequency_cm-1": 347, "symmetry": "Bg", "relative_intensity": null, "raman_active": true, "kinetic_energy": "S 98%", "motion": "stretches Cr–S and Sc–S"}, {"frequency_cm-1": 359, "symmetry": "Ag", "relative_intensity": null, "raman_active": true, "kinetic_energy": "S 100%", "motion": "stretches Cr–S and Sc–S"}]}, "ground_state": {"method": "r²SCAN", "program": "dft", "energy_above_hull_meV_per_atom": 13, "magnetic_order": "antiferromagnetic"}, "notes_on_the_results": {"notes": ["HSE06 gave no electronic permittivity. The response to a field didn't converge with the k-points of our usual mesh, and no finer one was run. So PBEsol stood in for HSE06, with a U of 2.8 eV on Cr. In our tests PBEsol+U's value was 8 to 34% above HSE06's in seven magnets, and 81% in one with a narrow gap, so it doesn't compare well with another crystal's in HSE06.", "The second strongest line, at 324 cm⁻¹, is 83% as strong as the strongest, so a small error could make them change places.", "The Born charges, as means over directions and each element's atoms, are 4.25 for La, 4.64 for Sc, 2.99 for Cr and −2.69 for S. A line's dipole needn't follow from the mean Born charges, since their principal values run from −3.75 to −1.70 for S.", "The remaining notes are on the crystal's structure and ground state.", "Without a U, the gap in r²SCAN of a compound with moments on an open d shell can be several times too narrow."]}, "run_times": {"this_property": ["r²SCAN finite-difference Γ-point phonons with their ground state (20 atoms, 60 k-points, spin-polarised): 16 min on 16 vCPUs (AMD EPYC).", "r²SCAN single point with Berry-phase polarisation, 31 runs (20 atoms, 144 k-points, spin-polarised): 37 s to 2.3 min each on 16 vCPUs, summing to 37 min.", "HSE06 single point (20 atoms, 24 k-points, spin-polarised): 59 s on 16 vCPUs (AMD EPYC).", "HSE06 DFPT permittivity and Born charges with their ground state (20 atoms, 24 k-points, spin-polarised): 52 min on 32 vCPUs (Intel Xeon).", "PBEsol+U single point (20 atoms, 24 k-points, spin-polarised): 20 s on 4 vCPUs (AMD EPYC).", "PBEsol+U single point (20 atoms, 96 k-points, spin-polarised): 32 s on 16 vCPUs (Intel Xeon).", "PBEsol+U single point with band energies, 2 runs (20 atoms, 96 k-points, spin-polarised): 31 s (bands at 51 k-points) and 57 s (bands at 202 k-points) on 16 vCPUs (AMD EPYC).", "PBEsol+U DFPT permittivity and Born charges with their ground state (20 atoms, 60 k-points, 120-point k-mesh for the density and further k-points of its own for the field's response, spin-polarised): 8.8 min on 16 vCPUs (AMD EPYC).", "Together these used 45 vCPU-hours."]}}